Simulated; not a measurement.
{"material": "amorphous Be₂Nb₂O₇ on Si", "family": "amorphous insulators on silicon, germanium and other cubic channels", "design": {"channel": "Si", "host": "Nb", "guest": "Be", "share": 0.5, "nitrogen": 0}, "what": "one periodic stack of amorphous Be₂Nb₂O₇ and Si(001), with two interfaces", "formula": "Be22Nb22O93Si88", "method": "A stack is periodic, with two abrupt interfaces on Si(001), and has no native oxide, interlayer, hydrogen or fixed charge. The insulator has just enough extra anions to take the electrons of the faces' cut bonds. The insulator was melted and quenched between the faces by the learned potential PET-MAD, with every mass set to 25 u, under restraints that keep the channel whole, its back bonds free of anions, the anions apart and the film unpolarised. Then r²SCAN relaxed it for up to about eight steps at one k-point, with the channel's inner planes held, and lined up the two sides by the potentials at their atoms. The insulator's edges are medians over 6 cells of the glass alone, which PET-MAD quenched and r²SCAN relaxed. They are from PBE0 with 1/ε∞ of exact exchange, in one snapshot of PET-MAD's zero-point and 300 K vibrations. The channel's edges are HSE06's at r²SCAN's lattice, with the valence edge raised as spin–orbit coupling raises r²SCAN's. The code is our DFT code, but for the channel's lattice and spin–orbit shift and the glass's ε∞, which are VASP's.", "check_against_measurements": {"summary": "This method failed its check, against internal photoemission from one group on 12 channels and photoemission from seven groups on silicon. Between channels, a change in the insulator's conduction edge over the channel's valence edge was 0.68 eV off (root mean square), where 0.5 was allowed and predicting no change gives 0.70. A change of insulator was 0.69 eV off for electrons, against 0.64, and 0.87 for holes, against 0.92. Without silica, both were about twice as far off as predicting no change. Against internal photoemission, the conduction edges of insulators other than silica lay 0.5 eV too low on silicon, on average, and 0.5 eV too high on germanium. Barriers for holes were 0.7 eV too high on average, and Al₂O₃'s and HfO₂'s on silicon 0.9 to 2.3 eV too high. Nine of the alloy channels weren't compared, SiGe among them. The channel's gap, which the barrier for electrons subtracts, is unchecked, as are the density, the permittivity and the bonds.", "properties": {}}, "caveats": ["The potential feels no long-range field, and it sets where the ions near the interface end up, and so the interface's dipole. Melting eight pairs again in r²SCAN moved their mean barriers by up to 0.7 eV, and the standard errors leave that out.", "A stack has a gap if r²SCAN gives it over 0.3 eV at its one k-point. The others are averaged in, and the mean is unsound if they are the majority.", "By our own rule, a cell is partly crystallised if its cations' strongest Bragg peak is over half a perfect crystal's. Glassy ones have 0.15 to 0.4 of it, and some lie between.", "The hybrid's gaps of these glasses can miss those of real films by about 2 eV either way. Silica's is 9.9 eV against a measured 8.9 (Afanas'ev and Stesmans, 2000)."], "this_stack": {"electron_barrier_ev": 0.462, "hole_barrier_ev": 3.974, "r2scan_gap_at_one_k_point_ev": 0.321}, "mean_of_all_stacks": {"electron_barrier_ev": null, "hole_barrier_ev": null, "percent_with_a_gap": 30.0}, "partly_crystallised": false, "strongest_bragg_peak_of_the_cations": 0.249, "mean_atom_of_the_channel_faces": {"bonds_to_insulator_anions": 2.0, "bonds_to_insulator_cations": 0.0, "bonds_along_the_face": 0.0, "share_with_under_four_bonds": 0.0}, "largest_force_left_ev_angstrom": 0.105, "quench_ps": 14.1, "structure_from_learned_potential": {"lattice_angstrom": [[10.88, 0.0, 0.0], [0.0, 10.88, 0.0], [0.0, 0.0, 30.778]], "sites_fractional": [["Si", 0.0172, 0.0175, 0.4325], ["Si", 0.2221, 0.2181, 0.4406], ["Si", 0.9757, 0.4756, 0.4426], ["Si", 0.2807, 0.7586, 0.4462], ["Si", 0.4827, 0.9682, 0.4398], ["Si", 0.7874, 0.2542, 0.4428], ["Si", 0.5292, 0.515, 0.448], ["Si", 0.7191, 0.7389, 0.444], ["Si", 0.1242, 0.3734, 0.3987], ["Si", 0.375, 0.1188, 0.3991], ["Si", 0.1323, 0.8627, 0.3998], ["Si", 0.3832, 0.6167, 0.4007], ["Si", 0.6311, 0.3678, 0.4032], ["Si", 0.881, 0.1287, 0.3904], ["Si", 0.6209, 0.8687, 0.394], ["Si", 0.8699, 0.6264, 0.4017], ["Si", 0.0052, 0.2562, 0.3505], ["Si", 0.2496, 0.9958, 0.3541], ["Si", 0.9986, 0.7464, 0.3556], ["Si", 0.2513, 0.4998, 0.3555], ["Si", 0.5014, 0.2496, 0.3564], ["Si", 0.748, 0.9987, 0.3526], ["Si", 0.4955, 0.7438, 0.3524], ["Si", 0.7482, 0.4982, 0.3557], ["Si", 0.125, 0.125, 0.3093], ["Si", 0.375, 0.375, 0.3093], ["Si", 0.125, 0.625, 0.3093], ["Si", 0.375, 0.875, 0.3093], ["Si", 0.625, 0.125, 0.3093], ["Si", 0.875, 0.375, 0.3093], ["Si", 0.625, 0.625, 0.3093], ["Si", 0.875, 0.875, 0.3093], ["Si", 0.0, 0.0, 0.2651], ["Si", 0.25, 0.25, 0.2651], ["Si", 0.0, 0.5, 0.2651], ["Si", 0.25, 0.75, 0.2651], ["Si", 0.5, 0.0, 0.2651], ["Si", 0.75, 0.25, 0.2651], ["Si", 0.5, 0.5, 0.2651], ["Si", 0.75, 0.75, 0.2651], ["Si", 0.125, 0.375, 0.2209], ["Si", 0.375, 0.125, 0.2209], ["Si", 0.125, 0.875, 0.2209], ["Si", 0.375, 0.625, 0.2209], ["Si", 0.625, 0.375, 0.2209], ["Si", 0.875, 0.125, 0.2209], ["Si", 0.625, 0.875, 0.2209], ["Si", 0.875, 0.625, 0.2209], ["Si", 0.0, 0.25, 0.1767], ["Si", 0.25, 0.0, 0.1767], ["Si", 0.0, 0.75, 0.1767], ["Si", 0.25, 0.5, 0.1767], ["Si", 0.5, 0.25, 0.1767], ["Si", 0.75, 0.0, 0.1767], ["Si", 0.5, 0.75, 0.1767], ["Si", 0.75, 0.5, 0.1767], ["Si", 0.125, 0.125, 0.1326], ["Si", 0.375, 0.375, 0.1326], ["Si", 0.125, 0.625, 0.1326], ["Si", 0.375, 0.875, 0.1326], ["Si", 0.625, 0.125, 0.1326], ["Si", 0.875, 0.375, 0.1326], ["Si", 0.625, 0.625, 0.1326], ["Si", 0.875, 0.875, 0.1326], ["Si", 0.9937, 0.0022, 0.0885], ["Si", 0.2473, 0.2561, 0.0869], ["Si", 0.9996, 0.4986, 0.087], ["Si", 0.2485, 0.7539, 0.0886], ["Si", 0.494, 0.0039, 0.088], ["Si", 0.7526, 0.2512, 0.0885], ["Si", 0.4971, 0.5004, 0.0882], ["Si", 0.7489, 0.7556, 0.0884], ["Si", 0.1228, 0.3767, 0.0394], ["Si", 0.3727, 0.1326, 0.0428], ["Si", 0.1201, 0.8793, 0.0456], ["Si", 0.3701, 0.6273, 0.0444], ["Si", 0.629, 0.3777, 0.0457], ["Si", 0.8732, 0.127, 0.0423], ["Si", 0.6225, 0.8831, 0.0445], ["Si", 0.8765, 0.6312, 0.0452], ["Si", 0.019, 0.2244, 0.9962], ["Si", 0.2261, 0.02, 0.0023], ["Si", 0.0162, 0.7385, 0.0004], ["Si", 0.2243, 0.533, 0.9976], ["Si", 0.5181, 0.2446, 0.0006], ["Si", 0.7184, 0.0317, 0.9992], ["Si", 0.5213, 0.7309, 0.0042], ["Si", 0.7335, 0.5252, 0.0032], ["O", 0.5289, 0.5625, 0.9123], ["O", 0.3252, 0.7631, 0.7165], ["O", 0.711, 0.2351, 0.7301], ["O", 0.4393, 0.7408, 0.6336], ["Be", 0.8763, 0.5031, 0.742], ["O", 0.5166, 0.3539, 0.7668], ["Nb", 0.4184, 0.5652, 0.621], ["O", 0.7961, 0.4765, 0.9586], ["O", 0.6811, 0.9657, 0.8553], ["O", 0.1193, 0.6364, 0.9865], ["Be", 0.0803, 0.8731, 0.6557], ["O", 0.1209, 0.6081, 0.7376], ["O", 0.1693, 0.9717, 0.6815], ["O", 0.2704, 0.2628, 0.4873], ["Be", 0.0341, 0.6443, 0.6989], ["Nb", 0.1464, 0.428, 0.8593], ["Nb", 0.326, 0.1664, 0.8677], ["O", 0.4729, 0.3027, 0.878], ["Nb", 0.0221, 0.2728, 0.6289], ["O", 0.5326, 0.703, 0.7529], ["O", 0.7714, 0.9709, 0.9551], ["O", 0.614, 0.1343, 0.9859], ["Be", 0.405, 0.0593, 0.7852], ["O", 0.7903, 0.4872, 0.8658], ["O", 0.3369, 0.7376, 0.807], ["Be", 0.5335, 0.9994, 0.5289], ["O", 0.3543, 0.5513, 0.7696], ["Be", 0.9489, 0.0214, 0.5895], ["O", 0.1001, 0.3128, 0.8204], ["O", 0.8802, 0.3665, 0.458], ["O", 0.0339, 0.5412, 0.4855], ["O", 0.5448, 0.5541, 0.6728], ["Be", 0.9673, 0.5126, 0.6532], ["O", 0.7068, 0.8778, 0.626], ["O", 0.1259, 0.3545, 0.6758], ["O", 0.871, 0.102, 0.786], ["O", 0.6267, 0.6274, 0.4583], ["O", 0.2402, 0.2982, 0.8938], ["O", 0.2449, 0.3717, 0.7569], ["O", 0.1015, 0.8026, 0.7983], ["O", 0.1166, 0.1153, 0.4522], ["Be", 0.2602, 0.3046, 0.657], ["Nb", 0.8081, 0.1086, 0.8417], ["O", 0.9148, 0.5531, 0.6964], ["O", 0.6852, 0.7107, 0.8209], ["Nb", 0.3836, 0.885, 0.9137], ["O", 0.2685, 0.0836, 0.554], ["O", 0.9916, 0.789, 0.6879], ["O", 0.42, 0.0524, 0.9027], ["O", 0.9385, 0.1918, 0.6758], ["Be", 0.1523, 0.6689, 0.6117], ["O", 0.016, 0.4565, 0.8941], ["Be", 0.4865, 0.4226, 0.5395], ["O", 0.2896, 0.9376, 0.9641], ["O", 0.0843, 0.1803, 0.7473], ["O", 0.4373, 0.9491, 0.8162], ["O", 0.4808, 0.7751, 0.9548], ["Nb", 0.2714, 0.254, 0.5499], ["Nb", 0.4173, 0.4415, 0.9136], ["O", 0.7171, 0.4878, 0.7438], ["O", 0.3205, 0.448, 0.6543], ["O", 0.9383, 0.4146, 0.6184], ["O", 0.6981, 0.2871, 0.9095], ["Nb", 0.3377, 0.845, 0.6653], ["Nb", 0.842, 0.8551, 0.9142], ["Be", 0.3451, 0.9928, 0.5793], ["Be", 0.211, 0.5164, 0.7596], ["Be", 0.3866, 0.6918, 0.7578], ["O", 0.5639, 0.0124, 0.4816], ["O", 0.9191, 0.5995, 0.785], ["O", 0.9232, 0.9716, 0.47], ["Be", 0.3849, 0.4104, 0.763], ["O", 0.2777, 0.6087, 0.5881], ["O", 0.2528, 0.8342, 0.8799], ["O", 0.2402, 0.6909, 0.4915], ["O", 0.2858, 0.4989, 0.9514], ["O", 0.7447, 0.7425, 0.6962], ["Be", 0.1829, 0.4801, 0.6661], ["O", 0.6256, 0.6267, 0.9939], ["O", 0.2029, 0.2602, 0.6106], ["O", 0.504, 0.7977, 0.8777], ["O", 0.3213, 0.5083, 0.8622], ["O", 0.7392, 0.8258, 0.4872], ["O", 0.9197, 0.3615, 0.7516], ["Be", 0.5707, 0.7076, 0.9128], ["Be", 0.6075, 0.2657, 0.8719], ["Be", 0.6452, 0.3603, 0.7462], ["O", 0.6451, 0.2021, 0.8284], ["O", 0.5163, 0.5099, 0.5786], ["O", 0.7122, 0.7478, 0.9149], ["Nb", 0.6115, 0.036, 0.7158], ["O", 0.429, 0.3002, 0.5576], ["Nb", 0.829, 0.6303, 0.837], ["O", 0.8687, 0.9703, 0.5531], ["O", 0.9569, 0.7998, 0.9567], ["O", 0.8866, 0.2401, 0.8645], ["O", 0.098, 0.5854, 0.6512], ["Nb", 0.8839, 0.2091, 0.7343], ["O", 0.6429, 0.0454, 0.5585], ["O", 0.388, 0.9921, 0.6287], ["O", 0.9192, 0.7385, 0.869], ["O", 0.28, 0.0042, 0.7643], ["O", 0.1908, 0.7994, 0.6324], ["O", 0.7982, 0.0022, 0.7041], ["O", 0.3795, 0.8688, 0.4575], ["Nb", 0.2107, 0.0974, 0.7184], ["O", 0.0616, 0.6628, 0.5697], ["Nb", 0.635, 0.6234, 0.716], ["O", 0.4559, 0.9271, 0.5597], ["Nb", 0.8412, 0.8701, 0.6697], ["O", 0.6103, 0.1032, 0.6527], ["Be", 0.1362, 0.2971, 0.7726], ["O", 0.7661, 0.162, 0.4842], ["O", 0.4814, 0.4601, 0.4928], ["O", 0.5069, 0.1174, 0.7538], ["Nb", 0.8463, 0.367, 0.9124], ["Nb", 0.5924, 0.8662, 0.8199], ["O", 0.1254, 0.1211, 0.9834], ["O", 0.3111, 0.1978, 0.6885], ["O", 0.3897, 0.1884, 0.8117], ["O", 0.966, 0.937, 0.6297], ["Be", 0.0673, 0.6517, 0.7829], ["Be", 0.3042, 0.5953, 0.8193], ["O", 0.215, 0.0501, 0.8478], ["Nb", 0.2375, 0.8778, 0.8173], ["O", 0.9478, 0.2745, 0.9534], ["Be", 0.5268, 0.2273, 0.7925], ["O", 0.4626, 0.3305, 0.9627], ["O", 0.1788, 0.4167, 0.5448], ["O", 0.6513, 0.9329, 0.7674], ["O", 0.8963, 0.9897, 0.8768], ["O", 0.1538, 0.5625, 0.8147], ["Nb", 0.15, 0.5798, 0.53], ["O", 0.5076, 0.922, 0.6942], ["Nb", 0.7807, 0.9923, 0.505], ["Nb", 0.5756, 0.9833, 0.6118], ["O", 0.9876, 0.1549, 0.5876]]}, "structure_after_r2scan": {"lattice_angstrom": [[10.88, 0.0, 0.0], [0.0, 10.88, 0.0], [0.0, 0.0, 30.778]], "sites_fractional": [["Si", 0.0174, 0.0175, 0.4312], ["Si", 0.2208, 0.2164, 0.4398], ["Si", 0.9715, 0.4755, 0.4414], ["Si", 0.2808, 0.7611, 0.4444], ["Si", 0.482, 0.9692, 0.4393], ["Si", 0.7877, 0.2526, 0.4417], ["Si", 0.5293, 0.5141, 0.4484], ["Si", 0.7177, 0.738, 0.4435], ["Si", 0.1244, 0.3747, 0.3995], ["Si", 0.3743, 0.1192, 0.3988], ["Si", 0.1319, 0.8629, 0.3992], ["Si", 0.3836, 0.616, 0.4012], ["Si", 0.6299, 0.3664, 0.4039], ["Si", 0.8814, 0.1282, 0.3896], ["Si", 0.6208, 0.8693, 0.3942], ["Si", 0.8685, 0.6274, 0.4013], ["Si", 0.006, 0.2571, 0.3505], ["Si", 0.2495, 0.9956, 0.3536], ["Si", 0.9982, 0.7462, 0.3551], ["Si", 0.2514, 0.5001, 0.3553], ["Si", 0.501, 0.2498, 0.356], ["Si", 0.7479, 0.9983, 0.3522], ["Si", 0.4955, 0.7436, 0.3523], ["Si", 0.747, 0.4972, 0.3557], ["Si", 0.125, 0.125, 0.3093], ["Si", 0.375, 0.375, 0.3093], ["Si", 0.125, 0.625, 0.3093], ["Si", 0.375, 0.875, 0.3093], ["Si", 0.625, 0.125, 0.3093], ["Si", 0.875, 0.375, 0.3093], ["Si", 0.625, 0.625, 0.3093], ["Si", 0.875, 0.875, 0.3093], ["Si", 0.0, 0.0, 0.2651], ["Si", 0.25, 0.25, 0.2651], ["Si", 0.0, 0.5, 0.2651], ["Si", 0.25, 0.75, 0.2651], ["Si", 0.5, 0.0, 0.2651], ["Si", 0.75, 0.25, 0.2651], ["Si", 0.5, 0.5, 0.2651], ["Si", 0.75, 0.75, 0.2651], ["Si", 0.125, 0.375, 0.2209], ["Si", 0.375, 0.125, 0.2209], ["Si", 0.125, 0.875, 0.2209], ["Si", 0.375, 0.625, 0.2209], ["Si", 0.625, 0.375, 0.2209], ["Si", 0.875, 0.125, 0.2209], ["Si", 0.625, 0.875, 0.2209], ["Si", 0.875, 0.625, 0.2209], ["Si", 0.0, 0.25, 0.1767], ["Si", 0.25, 0.0, 0.1767], ["Si", 0.0, 0.75, 0.1767], ["Si", 0.25, 0.5, 0.1767], ["Si", 0.5, 0.25, 0.1767], ["Si", 0.75, 0.0, 0.1767], ["Si", 0.5, 0.75, 0.1767], ["Si", 0.75, 0.5, 0.1767], ["Si", 0.125, 0.125, 0.1326], ["Si", 0.375, 0.375, 0.1326], ["Si", 0.125, 0.625, 0.1326], ["Si", 0.375, 0.875, 0.1326], ["Si", 0.625, 0.125, 0.1326], ["Si", 0.875, 0.375, 0.1326], ["Si", 0.625, 0.625, 0.1326], ["Si", 0.875, 0.875, 0.1326], ["Si", 0.9946, 0.0014, 0.0885], ["Si", 0.2478, 0.2552, 0.0868], ["Si", 0.0003, 0.4979, 0.0872], ["Si", 0.2497, 0.7528, 0.0887], ["Si", 0.4945, 0.0036, 0.0879], ["Si", 0.7533, 0.2505, 0.0886], ["Si", 0.4978, 0.5001, 0.0882], ["Si", 0.7492, 0.7552, 0.0884], ["Si", 0.123, 0.3758, 0.039], ["Si", 0.3736, 0.1325, 0.0423], ["Si", 0.1216, 0.8783, 0.0457], ["Si", 0.3714, 0.6267, 0.0439], ["Si", 0.6297, 0.3773, 0.0457], ["Si", 0.8736, 0.1257, 0.0422], ["Si", 0.6224, 0.8819, 0.0441], ["Si", 0.877, 0.6304, 0.0453], ["Si", 0.0193, 0.2228, 0.9965], ["Si", 0.226, 0.0199, 0.0025], ["Si", 0.0186, 0.7362, 0.0015], ["Si", 0.2253, 0.5319, 0.9981], ["Si", 0.5208, 0.2441, 0.0007], ["Si", 0.7187, 0.0308, 0.9997], ["Si", 0.5229, 0.7294, 0.0036], ["Si", 0.734, 0.5247, 0.0036], ["O", 0.5288, 0.5633, 0.9107], ["O", 0.3263, 0.767, 0.7174], ["O", 0.7116, 0.2424, 0.7287], ["O", 0.4322, 0.7466, 0.6329], ["Be", 0.8742, 0.507, 0.7423], ["O", 0.5169, 0.3559, 0.7663], ["Nb", 0.4103, 0.5693, 0.6235], ["O", 0.7965, 0.4753, 0.9585], ["O", 0.6693, 0.9729, 0.8501], ["O", 0.121, 0.6353, 0.9856], ["Be", 0.0769, 0.8744, 0.6564], ["O", 0.1235, 0.5998, 0.7341], ["O", 0.1647, 0.9741, 0.6815], ["O", 0.2732, 0.2573, 0.4869], ["Be", 0.028, 0.6475, 0.6979], ["Nb", 0.1482, 0.4293, 0.8601], ["Nb", 0.3276, 0.1671, 0.8667], ["O", 0.4725, 0.304, 0.8765], ["Nb", 0.0219, 0.2805, 0.6295], ["O", 0.5325, 0.714, 0.7578], ["O", 0.7708, 0.9694, 0.9549], ["O", 0.6159, 0.134, 0.9848], ["Be", 0.4032, 0.0624, 0.7822], ["O", 0.7976, 0.4878, 0.865], ["O", 0.3363, 0.7355, 0.8083], ["Be", 0.5347, 0.0073, 0.5288], ["O", 0.356, 0.5528, 0.7688], ["Be", 0.9497, 0.0238, 0.5892], ["O", 0.097, 0.3148, 0.8219], ["O", 0.8788, 0.3654, 0.4577], ["O", 0.0228, 0.5447, 0.4854], ["O", 0.54, 0.5692, 0.6766], ["Be", 0.9593, 0.5164, 0.653], ["O", 0.7043, 0.8751, 0.6264], ["O", 0.1177, 0.3629, 0.6788], ["O", 0.8681, 0.1026, 0.7847], ["O", 0.6264, 0.6269, 0.4586], ["O", 0.2422, 0.2989, 0.8934], ["O", 0.2472, 0.3696, 0.7594], ["O", 0.1074, 0.8013, 0.7947], ["O", 0.1138, 0.1161, 0.4524], ["Be", 0.2518, 0.3219, 0.6587], ["Nb", 0.8057, 0.1096, 0.8407], ["O", 0.9084, 0.5575, 0.6965], ["O", 0.6944, 0.7153, 0.8203], ["Nb", 0.3823, 0.8842, 0.9137], ["O", 0.2518, 0.0937, 0.5594], ["O", 0.9887, 0.7912, 0.6886], ["O", 0.4204, 0.0494, 0.9001], ["O", 0.9482, 0.1901, 0.6778], ["Be", 0.1469, 0.6686, 0.6113], ["O", 0.0182, 0.4576, 0.895], ["Be", 0.4836, 0.4248, 0.541], ["O", 0.2898, 0.9382, 0.9633], ["O", 0.0813, 0.1838, 0.75], ["O", 0.4316, 0.9447, 0.8103], ["O", 0.4827, 0.774, 0.9536], ["Nb", 0.2678, 0.2609, 0.549], ["Nb", 0.4187, 0.4409, 0.9141], ["O", 0.7154, 0.4932, 0.7456], ["O", 0.3122, 0.463, 0.6612], ["O", 0.9289, 0.4167, 0.6194], ["O", 0.6985, 0.2898, 0.9077], ["Nb", 0.3314, 0.8497, 0.6658], ["Nb", 0.844, 0.8535, 0.9157], ["Be", 0.3373, 0.0052, 0.5815], ["Be", 0.2121, 0.5146, 0.761], ["Be", 0.3863, 0.6947, 0.7586], ["O", 0.5623, 0.0151, 0.4814], ["O", 0.9235, 0.604, 0.7841], ["O", 0.923, 0.9683, 0.4683], ["Be", 0.3862, 0.4118, 0.7632], ["O", 0.273, 0.6078, 0.59], ["O", 0.253, 0.8399, 0.8781], ["O", 0.2352, 0.6952, 0.4901], ["O", 0.2872, 0.4981, 0.9512], ["O", 0.7427, 0.749, 0.6993], ["Be", 0.1719, 0.4943, 0.6748], ["O", 0.627, 0.6257, 0.992], ["O", 0.1978, 0.2849, 0.6109], ["O", 0.5035, 0.7996, 0.8759], ["O", 0.3206, 0.5093, 0.862], ["O", 0.7399, 0.8234, 0.4872], ["O", 0.9176, 0.3664, 0.7517], ["Be", 0.5701, 0.7094, 0.9116], ["Be", 0.608, 0.2707, 0.8702], ["Be", 0.6455, 0.3646, 0.746], ["O", 0.6463, 0.2084, 0.8266], ["O", 0.5084, 0.5079, 0.582], ["O", 0.7131, 0.7488, 0.9132], ["Nb", 0.6115, 0.0355, 0.715], ["O", 0.4265, 0.2999, 0.5578], ["Nb", 0.836, 0.6323, 0.8372], ["O", 0.8754, 0.9728, 0.5517], ["O", 0.96, 0.7989, 0.9574], ["O", 0.887, 0.237, 0.8644], ["O", 0.0882, 0.5891, 0.6507], ["Nb", 0.8832, 0.2133, 0.7344], ["O", 0.6474, 0.0385, 0.559], ["O", 0.3828, 0.9949, 0.6303], ["O", 0.9268, 0.7363, 0.8699], ["O", 0.2768, 0.0134, 0.7613], ["O", 0.1864, 0.7986, 0.6335], ["O", 0.7974, 0.0071, 0.702], ["O", 0.3787, 0.8703, 0.4575], ["Nb", 0.2024, 0.1062, 0.7167], ["O", 0.0597, 0.6679, 0.5689], ["Nb", 0.6332, 0.6319, 0.7196], ["O", 0.4484, 0.9464, 0.5599], ["Nb", 0.8386, 0.8722, 0.6688], ["O", 0.6088, 0.1038, 0.6507], ["Be", 0.1368, 0.297, 0.7748], ["O", 0.7672, 0.1594, 0.4833], ["O", 0.4832, 0.4619, 0.4942], ["O", 0.5074, 0.1206, 0.7519], ["Nb", 0.848, 0.3676, 0.913], ["Nb", 0.5889, 0.8623, 0.8172], ["O", 0.1247, 0.1191, 0.9824], ["O", 0.3028, 0.2055, 0.6864], ["O", 0.3931, 0.1869, 0.811], ["O", 0.9645, 0.9371, 0.6293], ["Be", 0.0709, 0.651, 0.7806], ["Be", 0.3045, 0.595, 0.8195], ["O", 0.2165, 0.0534, 0.8458], ["Nb", 0.241, 0.8806, 0.815], ["O", 0.9478, 0.2715, 0.9529], ["Be", 0.5284, 0.2286, 0.7916], ["O", 0.4683, 0.3299, 0.9615], ["O", 0.1819, 0.4241, 0.5407], ["O", 0.6524, 0.934, 0.7651], ["O", 0.8859, 0.9841, 0.875], ["O", 0.1557, 0.5611, 0.8124], ["Nb", 0.1424, 0.586, 0.5271], ["O", 0.5085, 0.9218, 0.6926], ["Nb", 0.7833, 0.9901, 0.5039], ["Nb", 0.5724, 0.982, 0.6118], ["O", 0.9865, 0.1585, 0.5901]]}, "definitions": "The barrier for holes is the channel's valence edge less the insulator's, and that for electrons is the insulator's conduction edge less the channel's. By our own rule, the glass's valence edge passes over one filled level for every 20 anions, which in oxides usually puts it 0.2 to 0.7 eV under the highest, and with nitrogen can put it further. Its conduction edge passes over up to as many empty levels that are spread over fewer than ten atoms.", "notes_on_the_results": {"why_null": "Most of this design's stacks have no gap, so charge can cross their interfaces and pin the line-up. The mean barriers are left null, as are those of each stack with no gap."}, "run_times": ["r²SCAN and HSE06 on the channel's crystal in our DFT code (8 atoms): 26 s on 16 vCPUs (Intel Xeon).", "melt, quench and vibrations of the glass with PET-MAD, 6 runs (110 atoms): 2,568 to 3,094 s each on 4 vCPUs (AMD EPYC).", "r²SCAN relaxation of the glass in our DFT code, 6 runs (110 atoms): 156 to 408 s each on 16 vCPUs (AMD EPYC, Intel Xeon).", "levels of the glass in our DFT code, once with HSE06 and twice with dielectric-dependent PBE0, 6 runs (110 atoms): 236 to 438 s each on 16 vCPUs (AMD EPYC, Intel Xeon).", "melt and quench of the insulator on the channel with PET-MAD, 10 runs (225 atoms): 705 to 1,757 s each on 16 vCPUs (AMD EPYC, Intel Xeon).", "r²SCAN relaxation of the stack in our DFT code, 10 runs (225 atoms): 147 to 414 s each on 16 vCPUs (AMD EPYC, Intel Xeon)."]}